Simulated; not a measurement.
{"material": "amorphous SiO₂/largely crystalline HfO₂ with an oxide layer of 50% Ga and 50% Sr", "family": "dipole layers between amorphous silica and largely crystalline hafnia", "design": {"dopant": "Sr", "codopant": "Ga", "share": 50}, "added_cations_1e14_per_cm2": {"Ga": 3.63, "Sr": 3.63}, "method": "Learned potentials made this structure. NEP89 quenched the two films, and PET-MAD relaxed them, and then, with every mass set to 25 u, melted the middle of the stack at 5000 K, held it at 3200 K for 4.5 ps, cooled it to 1400 K in 9 ps and then to 100 K, and relaxed it. r²SCAN at 500 eV (PAW, Γ point, dipole correction) then relaxed it for up to 12 steps, towards 0.12 eV/Å. Atoms tagged 0 stayed where the potentials put them, and those tagged 2 moved as one body. The undoped stacks' and crystalline oxides' values were calculated beforehand in the DFT code, with the same PAW files. A threshold shift is the vacuum step of a blank, which is the same stack with a layer of HfO₂, less this stack's.", "check_against_measurements": "This method missed its check: for six elements, differences between mean shifts were 0.32 V off, where 0.25 was allowed and predicting no change gives 0.44. That supports a large change's direction, and not its size. The other quantities are unchecked. No measured shift was compared for Ga. Measured with Sr alone, in other stacks: the most negative of five caps of unknown dose (Kirsch et al., Applied Physics Letters, 2008), whose shifts were 0.25 to 0.6 V in size (Sivasubramani et al., VLSI Symposium 2007).", "limits": "There is no silicon channel, gate metal or fixed charge, and the layer was put at the interface by hand. The potentials have no explicit long-range electrostatics. PET-MAD's energies favour large dipoles more than r²SCAN's do, so it probably exaggerates differences between layers. The slab's free faces can set its gap. The melt's height is fixed by an assumed volume for each oxide, which the added thickness mostly repeats.", "note": "This is one small glass. Its step scatters from glass to glass by 0.6 to 1.2 V, depending on the layer, so only the mean of many is a prediction. A state's shares are as the DFT code divides it among the atoms, and another division would give other shares.", "zero_of_the_shifts": "The blank only adds HfO₂ to HfO₂, which should shift nothing, yet its vacuum step lies 0.26 ± 0.05 V from that of the stack with no layer, for an unknown cause. So the zero of these shifts is unsure by about that much, and those from the blank were mostly more negative than the measured ones.", "threshold_shift_of_all_cells_V": {"mean": -0.615, "standard_error": 0.08, "cells": 128, "mean_from_the_stack_with_no_layer": -0.35}, "r2SCAN": {"vacuum_step_hafnia_less_silica_eV": -0.534, "slab_gap_eV": 4.058, "highest_filled_state_shares": {"O": 0.95, "Si": 0.0, "Hf": 0.05, "Sr": 0.0, "Ga": 0.0}, "lowest_empty_state_shares": {"O": 0.62, "Si": 0.06, "Hf": 0.04, "Sr": 0.08, "Ga": 0.19}, "threshold_shift_V": -0.24, "largest_force_left_eV_per_angstrom": 0.103, "dopants": {"Ga": {"effective_coordination_number": 3.6, "oxygen_bond_angstrom": 1.83, "share_of_its_oxygens_on_Si": 0.36, "share_of_its_oxygens_on_Hf": 0.57}, "Sr": {"effective_coordination_number": 5.21, "oxygen_bond_angstrom": 2.548, "share_of_its_oxygens_on_Si": 0.32, "share_of_its_oxygens_on_Hf": 0.74}}, "Si_O_Si_bridges": 43, "oxygens_on_one_Si": 10, "O_O_bonds": 0}, "structure_from_the_learned_potentials": {"cell_angstrom": [10.5, 10.5, 29.0], "elements": "O O O O O O Si O O O O Si O Si O O O O O O Si Si O O O Si O O Si Si O O Si O O O Si Si O O O Si O Si O Si O O O O O Si Si Si O O Si Si O Si O Si O Si O O O Si O O O Si O O O Hf O O O Hf Hf Hf O O O Hf Hf O O O O O O O O O O O Hf O O Hf O Hf O Hf O O Hf Hf O O Hf O O Hf Hf Hf O O O O O Hf Hf Hf O O O O O O Hf O O O Hf Hf O O Hf Hf O O O O O Sr Ga O O Sr Sr Ga Sr O O O Ga O O Ga", "tags": "100011010110110101000100011010111101001101001011100110001101101100100010121122221211212212122221111112212112212121122112222121111212211211122212111111111111111111", "positions_angstrom": [[0.671, 4.841, 13.143], [0.661, 9.747, 8.295], [6.392, 0.08, 6.03], [7.056, 6.276, 7.919], [8.137, 10.345, 10.149], [6.802, 4.634, 10.139], [3.548, 4.322, 8.541], [2.154, 1.507, 17.52], [1.014, 5.761, 5.672], [1.886, 8.874, 10.526], [5.66, 8.979, 13.473], [2.032, 4.522, 5.971], [4.406, 7.424, 11.412], [6.824, 9.406, 10.005], [0.21, 8.219, 6.177], [9.608, 1.428, 11.964], [8.786, 9.761, 7.019], [3.856, 5.369, 9.758], [6.623, 9.384, 8.444], [3.448, 2.837, 9.189], [7.683, 5.137, 8.85], [4.825, 8.84, 12.08], [4.848, 4.446, 7.572], [6.923, 8.059, 6.094], [3.56, 4.6, 5.319], [10.234, 6.491, 9.688], [5.437, 5.176, 12.118], [0.083, 6.417, 8.083], [1.619, 10.124, 9.515], [8.781, 2.547, 8.044], [7.155, 7.886, 10.412], [2.919, 5.38, 12.169], [1.625, 1.335, 15.917], [3.352, 9.402, 12.675], [0.452, 0.403, 5.916], [1.683, 2.164, 12.411], [10.4, 6.648, 6.473], [6.131, 1.59, 6.597], [0.936, 5.868, 10.593], [9.775, 7.791, 10.6], [1.228, 3.154, 5.522], [1.384, 5.907, 12.151], [7.602, 1.926, 7.156], [0.953, 1.858, 6.483], [1.38, 7.467, 12.742], [5.069, 4.354, 5.965], [8.92, 5.62, 9.787], [5.491, 9.758, 10.906], [7.527, 3.917, 12.861], [2.431, 1.623, 7.092], [10.278, 2.245, 7.537], [0.668, 1.054, 11.891], [8.358, 1.27, 10.9], [3.51, 1.493, 8.284], [5.62, 2.829, 5.645], [5.017, 1.381, 7.75], [8.366, 7.762, 11.493], [7.06, 4.974, 11.777], [8.871, 6.285, 5.987], [4.208, 5.817, 11.281], [0.916, 0.821, 10.314], [7.275, 6.494, 6.328], [7.975, 6.315, 12.16], [1.838, 8.922, 12.148], [2.263, 4.556, 7.583], [8.531, 4.134, 7.912], [8.617, 2.259, 9.64], [10.399, 9.663, 6.849], [6.222, 5.468, 5.573], [3.064, 0.186, 9.094], [0.538, 0.14, 16.142], [7.186, 9.444, 6.909], [0.42, 9.13, 19.934], [3.966, 10.212, 23.669], [9.622, 9.28, 17.796], [9.263, 7.976, 19.492], [9.202, 2.566, 21.667], [7.462, 7.772, 23.623], [7.468, 10.215, 23.672], [5.713, 3.813, 23.251], [5.488, 2.846, 19.566], [7.465, 1.155, 22.146], [4.279, 9.682, 16.216], [7.384, 1.436, 19.974], [3.963, 2.52, 23.619], [0.582, 0.051, 18.503], [3.968, 6.4, 22.146], [9.215, 0.036, 21.858], [0.972, 2.747, 15.332], [3.962, 4.963, 23.677], [7.577, 9.021, 19.74], [2.208, 2.559, 21.666], [0.468, 4.959, 23.681], [9.21, 7.813, 21.666], [5.717, 0.037, 21.854], [5.171, 1.961, 17.806], [7.205, 3.866, 19.191], [6.16, 6.844, 17.779], [2.279, 2.921, 19.521], [7.54, 6.53, 20.013], [9.324, 4.123, 17.868], [5.718, 9.065, 23.244], [5.711, 2.563, 21.663], [7.417, 0.082, 13.541], [7.463, 4.964, 23.681], [9.2, 2.8, 19.423], [8.311, 9.007, 12.493], [0.458, 2.517, 23.622], [9.212, 3.814, 23.256], [5.855, 7.698, 19.556], [5.717, 5.284, 21.862], [7.061, 10.466, 17.15], [7.465, 6.403, 22.151], [3.956, 7.038, 19.936], [7.152, 1.296, 11.952], [2.219, 9.062, 23.244], [0.469, 6.397, 22.149], [8.811, 0.29, 16.324], [2.795, 1.036, 14.872], [2.224, 7.809, 21.659], [7.458, 2.521, 23.624], [3.972, 7.77, 23.617], [9.216, 5.287, 21.869], [2.124, 7.892, 19.517], [3.965, 1.151, 22.144], [0.416, 5.391, 18.247], [0.428, 6.577, 20.012], [9.196, 6.684, 17.859], [0.572, 1.414, 19.987], [0.473, 7.768, 23.616], [2.455, 9.64, 18.537], [2.216, 5.281, 21.859], [9.216, 9.066, 23.249], [1.558, 7.099, 17.811], [8.363, 9.287, 15.099], [0.466, 10.208, 23.675], [7.594, 5.351, 17.843], [4.054, 0.292, 17.919], [3.937, 3.995, 19.78], [2.213, 0.033, 21.855], [0.464, 1.149, 22.149], [2.214, 3.813, 23.252], [0.461, 3.903, 19.758], [5.718, 7.812, 21.659], [5.695, 0.966, 14.24], [0.88, 10.111, 12.668], [7.224, 4.795, 16.012], [0.104, 7.88, 15.932], [1.896, 3.45, 13.598], [0.486, 5.445, 16.031], [8.371, 1.456, 14.769], [5.727, 3.44, 14.518], [6.291, 8.311, 15.92], [4.245, 10.468, 14.572], [9.187, 3.953, 14.711], [3.809, 1.376, 19.928], [9.469, 1.425, 18.0], [2.1, 4.203, 17.842], [6.952, 0.011, 18.935], [3.19, 4.105, 14.729], [5.248, 9.596, 18.981], [1.951, 4.371, 16.054]]}, "structure_after_r2SCAN": {"cell_angstrom": [10.5, 10.5, 29.0], "elements": "O O O O O O Si O O O O Si O Si O O O O O O Si Si O O O Si O O Si Si O O Si O O O Si Si O O O Si O Si O Si O O O O O Si Si Si O O Si Si O Si O Si O Si O O O Si O O O Si O O O Hf O O O Hf Hf Hf O O O Hf Hf O O O O O O O O O O O Hf O O Hf O Hf O Hf O O Hf Hf O O Hf O O Hf Hf Hf O O O O O Hf Hf Hf O O O O O O Hf O O O Hf Hf O O Hf Hf O O O O O Sr Ga O O Sr Sr Ga Sr O O O Ga O O Ga", "tags": "100011010110110101000100011010111101001101001011100110001101101100100010121122221211212212122221111112212112212121122112222121111212211211122212111111111111111111", "positions_angstrom": [[0.547, 4.813, 13.044], [0.661, 9.747, 8.295], [6.392, 0.08, 6.03], [7.056, 6.276, 7.919], [8.136, 10.334, 10.134], [6.761, 4.653, 10.107], [3.548, 4.322, 8.541], [1.665, 1.444, 17.448], [1.014, 5.761, 5.672], [1.875, 8.866, 10.504], [5.679, 8.71, 13.307], [2.032, 4.522, 5.971], [4.234, 7.448, 11.27], [6.82, 9.397, 10.004], [0.21, 8.219, 6.177], [9.572, 1.441, 11.958], [8.786, 9.761, 7.019], [3.811, 5.375, 9.734], [6.623, 9.384, 8.444], [3.448, 2.837, 9.189], [7.683, 5.137, 8.85], [4.764, 8.778, 12.006], [4.848, 4.446, 7.572], [6.923, 8.059, 6.094], [3.56, 4.6, 5.319], [10.228, 6.471, 9.679], [5.393, 5.276, 12.08], [0.083, 6.417, 8.083], [1.617, 10.123, 9.507], [8.781, 2.547, 8.044], [7.136, 7.866, 10.391], [2.882, 5.365, 12.166], [1.176, 1.311, 15.842], [3.298, 9.362, 12.684], [0.452, 0.403, 5.916], [1.666, 2.119, 12.359], [10.4, 6.648, 6.473], [6.131, 1.59, 6.597], [0.947, 5.852, 10.546], [9.758, 7.767, 10.579], [1.228, 3.154, 5.522], [1.341, 5.864, 12.119], [7.602, 1.926, 7.156], [0.953, 1.858, 6.483], [1.33, 7.431, 12.706], [5.069, 4.354, 5.965], [8.922, 5.589, 9.794], [5.463, 9.741, 10.883], [7.386, 3.865, 12.772], [2.431, 1.623, 7.092], [10.278, 2.245, 7.537], [0.617, 1.03, 11.858], [8.324, 1.263, 10.896], [3.51, 1.493, 8.284], [5.62, 2.829, 5.645], [5.017, 1.381, 7.75], [8.348, 7.737, 11.473], [6.998, 4.992, 11.741], [8.871, 6.285, 5.987], [4.131, 5.835, 11.248], [0.875, 0.803, 10.287], [7.275, 6.494, 6.328], [7.957, 6.293, 12.152], [1.775, 8.882, 12.118], [2.263, 4.556, 7.583], [8.531, 4.134, 7.912], [8.599, 2.252, 9.633], [10.399, 9.663, 6.849], [6.222, 5.468, 5.573], [3.064, 0.186, 9.094], [0.085, 0.117, 16.007], [7.186, 9.444, 6.909], [-0.083, 9.004, 19.782], [3.44, 10.064, 23.485], [9.149, 9.168, 17.635], [8.754, 7.854, 19.321], [8.676, 2.417, 21.484], [6.936, 7.623, 23.44], [6.942, 10.066, 23.488], [5.187, 3.664, 23.068], [4.994, 2.686, 19.392], [6.939, 1.006, 21.963], [3.842, 9.554, 16.021], [6.856, 1.287, 19.797], [3.438, 2.371, 23.435], [0.099, -0.072, 18.373], [3.442, 6.251, 21.962], [8.689, -0.113, 21.674], [0.595, 2.721, 15.209], [3.437, 4.814, 23.493], [7.057, 8.872, 19.549], [1.682, 2.41, 21.483], [-0.058, 4.81, 23.498], [8.684, 7.664, 21.482], [5.191, -0.112, 21.671], [4.705, 1.791, 17.629], [6.707, 3.72, 19.015], [5.621, 6.685, 17.604], [1.775, 2.794, 19.363], [7.022, 6.387, 19.82], [8.825, 3.999, 17.681], [5.192, 8.916, 23.06], [5.185, 2.414, 21.48], [7.123, -0.066, 13.415], [6.937, 4.815, 23.497], [8.688, 2.684, 19.266], [8.315, 9.007, 12.432], [-0.068, 2.368, 23.438], [8.686, 3.665, 23.072], [5.331, 7.549, 19.372], [5.191, 5.135, 21.678], [6.573, 10.312, 16.973], [6.939, 6.254, 21.968], [3.434, 6.898, 19.755], [7.076, 1.271, 11.886], [1.693, 8.913, 23.06], [-0.057, 6.248, 21.965], [8.343, 0.191, 16.225], [2.417, 1.039, 14.872], [1.698, 7.66, 21.476], [6.932, 2.372, 23.44], [3.446, 7.621, 23.433], [8.691, 5.138, 21.685], [1.616, 7.767, 19.341], [3.439, 1.002, 21.96], [-0.1, 5.266, 18.088], [-0.094, 6.451, 19.826], [8.683, 6.569, 17.671], [0.053, 1.288, 19.837], [-0.052, 7.619, 23.432], [1.953, 9.503, 18.344], [1.691, 5.132, 21.675], [8.69, 8.917, 23.065], [1.077, 6.968, 17.641], [7.977, 9.181, 14.988], [-0.06, 10.06, 23.491], [7.088, 5.224, 17.682], [3.556, 0.156, 17.745], [3.451, 3.837, 19.602], [1.687, -0.116, 21.672], [-0.062, 1.0, 21.965], [1.688, 3.664, 23.068], [-0.057, 3.776, 19.588], [5.192, 7.663, 21.476], [5.284, 0.778, 13.932], [0.829, 10.081, 12.628], [6.773, 4.684, 15.84], [-0.388, 7.779, 15.773], [1.633, 3.374, 13.593], [0.053, 5.356, 15.876], [7.909, 1.373, 14.687], [5.453, 3.28, 14.285], [5.867, 8.169, 15.758], [3.796, 10.449, 14.446], [8.845, 3.842, 14.704], [3.31, 1.225, 19.744], [8.971, 1.31, 17.869], [1.619, 4.134, 17.731], [6.435, -0.134, 18.754], [2.896, 4.069, 14.729], [4.733, 9.445, 18.788], [1.609, 4.419, 15.964]]}, "run_times": ["melt and quench of 2 cells with the learned potential PET-MAD, 64 runs (162 atoms): 2,303 to 5,479 s each on 4 vCPUs (AMD EPYC, Intel Xeon).", "r²SCAN relaxation, 128 runs (162 atoms): 106 to 926 s each on 16 vCPUs (AMD EPYC, Intel Xeon).", "HSE06 single point, 4 runs (162 atoms): 407 to 569 s each on 16 vCPUs (AMD EPYC)."]}